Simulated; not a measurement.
{"formula": "La4PtAsTe2", "space_group": "P2/m", "property": "electric field gradients and quadrupole couplings", "method": {"name": "r²SCAN+rVV10", "program": "dft", "known_error": "In our tests on 74 crystals, 83 quadrupole couplings of various elements lay typically 10% from the measured ones, and within 25% four times in five, though small ones can be far off."}, "notes": ["The gradients are for atoms at rest. Vzz is the tensor's principal value of largest size. A coupling is the size of eQVzz/h, for the isotope's tabulated quadrupole moment Q (Stone, IAEA, INDC(NDS)-0833, 2021). A site's number counts its element's sites in the structure's order.", "Spin–orbit coupling is left out, which can move the gradients at and beside Pt and Te. In our tests it moved some heavy elements' by next to nothing, and Bi's in Bi₂Se₃ by over half."], "caution": "Some of these results are doubtful; see the notes after them.", "structure": {"cell": {"a": 7.757, "b": 4.333, "c": 7.89, "beta": 109.3}, "sites": [["La", "2m", 0.2616, 0, 0.7719], ["La", "2n", 0.2277, 0.5, 0.2134], ["Pt", "1a", 0, 0, 0], ["As", "1e", 0.5, 0.5, 0], ["Te", "1f", 0, 0.5, 0.5], ["Te", "1g", 0.5, 0, 0.5]], "relaxed_in": "r²SCAN+rVV10", "starting_structure": "a calculated one from the Alexandria database"}, "values": {"sites": {"La1": {"Vzz_1e21_V_per_m2": -0.4, "asymmetry": 0.86, "isotope": "139La", "quadrupole_coupling_size_MHz": 2.01, "highest_NQR_line_MHz": 0.396}, "La2": {"Vzz_1e21_V_per_m2": -5.16, "asymmetry": 0.77, "isotope": "139La", "quadrupole_coupling_size_MHz": 25.7, "highest_NQR_line_MHz": 5.15}, "Pt": {"Vzz_1e21_V_per_m2": null}, "As": {"Vzz_1e21_V_per_m2": 2.54, "asymmetry": 0.32, "Vzz_axis": "at 77° to its shortest bond (to La)", "isotope": "75As", "quadrupole_coupling_size_MHz": 19.1, "highest_NQR_line_MHz": 9.7}, "Te1": {"Vzz_1e21_V_per_m2": 1.59, "asymmetry": 0.72}, "Te2": {"Vzz_1e21_V_per_m2": 3.25, "asymmetry": 0.31}}}, "ground_state": {"method": "r²SCAN+rVV10", "program": "dft", "energy_above_hull_meV_per_atom": 54, "magnetic_order": "none"}, "notes_on_the_results": {"notes": ["In 10²¹ V/m², Vzz comes out as −38.6 (asymmetry 0.08) at Pt. That isn't given as a value, since it's what is left of large parts that cancel, on which our codes have disagreed.", "By Löwdin's projections, As's p orbital along the axis of Vzz holds 1.32 electrons, and the two across it 1.32 each on average. These counts move charge from anions to cations, so they compare only between sites with like neighbours, and to about 0.03 electron. In our tests an imbalance of under 0.2 electron followed the gradient poorly.", "At La1, La2, Te1 and Te2, a coarser mesh of k-points may change the gradient by up to a quarter, or by 0.04 × 10²¹ V/m² where it is small.", "Where the asymmetry is near 1, Vzz's sign and axis say little."]}, "run_times": {"this_property": ["r²SCAN+rVV10 single point with electric field gradients, 2 runs (8 atoms): 27 s (768 k-points) and 40 s (1,620 k-points) on 16 vCPUs (AMD EPYC).", "r²SCAN+rVV10 single point (8 atoms, 384 k-points): 23 s on 16 vCPUs (AMD EPYC).", "Together these used 24 vCPU-minutes."]}}